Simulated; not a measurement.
{"formula": "Dy2Zn17", "space_group": "R-3m", "property": "plasma frequency and Fermi velocity", "method": {"name": "r²SCAN", "program": "Our DFT code and BoltzTraP2 26.3.1", "known_error": "In our tests on 28 metals, its plasma frequencies missed the measured ones by 13% in the median and were mostly too high, most of all in the magnets Fe and FeSn, at 1.7 and 2.6 times the measured."}, "notes": ["BoltzTraP2 interpolated the bands from 12546 irreducible k-points. The sums over the Fermi surface are at 300 K, without spin–orbit coupling. The plasma frequency is Drude's, unscreened. All electrons are taken to have one mean free path λ, which isn't calculated. Correlations that make electrons heavier are left out.", "The remaining notes are on the crystal's structure and ground state.", "Dy is calculated as trivalent, with its 4f electrons held in the core, so their moment and levels are left out. Its PAW file is pslibrary's, regenerated with an added f projector that was set by agreement with VASP."], "structure": {"cell": {"a": 8.838, "c": 12.956}, "sites": [["Dy", "6c", 0, 0, 0.3351], ["Zn", "6c", 0, 0, 0.0993], ["Zn", "9d", 0.5, 0, 0.5], ["Zn", "18f", 0.2962, 0, 0], ["Zn", "18h", 0.1624, 0.8376, 0.4864]], "relaxed_in": "r²SCAN", "starting_structure": "a measured one from the Crystallography Open Database"}, "values": {"plasma_frequency_eV": 4.43, "rms_fermi_velocity_1e5_m_per_s": 7.58, "resistivity_times_mean_free_path_1e-16_ohm_m2": 19.7, "lowest_plasma_frequency_eV": 4.36, "highest_plasma_frequency_eV": 4.58, "resistivity_times_mean_free_path_along_best_axis_1e-16_ohm_m2": 19.0, "resistivity_times_mean_free_path_along_worst_axis_1e-16_ohm_m2": 20.0}, "ground_state": {"method": "r²SCAN", "program": "our DFT code", "energy_above_hull_meV_per_atom": 0, "magnetic_order_without_4f_moments": "none"}, "notes_on_the_results": {"notes": ["The plasma frequency is 4.36 eV in the ab plane and 4.58 along c, with a root mean square of 4.43. On their own k-mesh, these sums have 0.20 states per eV and atom at the Fermi level.", "The resistivity times λ is 20.0 × 10⁻¹⁶ Ω m² in the ab plane and 19.0 along c, with a harmonic mean of 19.7."]}, "run_times": {"this_property": ["Our DFT code, r²SCAN single point with band energies, 19 runs (19 atoms, 175 k-points): from 17 s (bands at 98 k-points) to 3.1 min (bands at 2,091 k-points) on 16 vCPUs (AMD EPYC), summing to 31 min.", "BoltzTraP2, band interpolation and Boltzmann transport, 5 runs (19 atoms, 6 bands): from 6 s (44 irreducible k-points) to 22 s (1,572 irreducible k-points) on 4 vCPUs (AMD EPYC), summing to 54 s.", "BoltzTraP2, band interpolation and Boltzmann transport, 2 runs (19 atoms, 6 bands): 68 s (3,984 irreducible k-points) and 14 min (12,546 irreducible k-points) on 32 vCPUs (AMD EPYC).", "Together these used 16 vCPU-hours."]}}